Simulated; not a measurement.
{"layers_of": "OH", "formula": "HO", "series": "Only the coverage changes.", "face": "RuAl(100)", "about": "Part of a network of reactions for the thermal atomic layer deposition of RuAl on itself. The slab was cut from the crystal at rev-vdW-DF2's lattice (a = 2.993 Å), and is 8.8 Å thick, with its lowest 57% of atoms held and Al outermost. In rev-vdW-DF2 it had the lowest surface energy of 8 endings of 5 low-index faces that aren't polar, each in its smallest cell, at chemical potentials midway between those of the film's equilibria with its two neighbouring solids. In rev-vdW-DF2's tests of this slab with Cl, CO and an adatom, a finer k-mesh than the energies' moved an energy of adsorption by up to 0.02 eV (0.9%), a wider cell (where the site was the same) by 0.02 eV (0.9%), and more held layers by 0.02 eV (1.2%), where the percentages are of those energies' mean size.", "method": "Plane-wave PAW DFT in our DFT code. rev-vdW-DF2 made the structures and vibrations, from starts that learned potentials proposed, and r²SCAN+rVV10, optB88-vdW and RPBE are single points on those structures. optB88-vdW is close kin to rev-vdW-DF2, so their agreement shows little. RPBE has no dispersion, so it binds large fragments too weakly, to the slab and to each other. A star marks what is adsorbed. Energies are electronic, with no zero-point energy unless they say so. PET-MAD ran with D3 dispersion. The slab is Al48Ru36, with its lowest 48 atoms held, in a cell of 1.07 nm² by 25 Å, with a dipole correction. Its k-mesh is 2×2 shifted for structures and 3×3 for energies, which are extrapolated from a Gaussian smearing of 0.2 eV. Each energy had a search for lower electronic states. rev-vdW-DF2's also tested for a magnet, and the other methods have spin only where it found one. Each layer is the lowest that was found with every copy whole and touching the slab, and with no atom of the slab over about 1.8 Å from its site. It has to repeat with the cell, so an order that doesn't fit is missed. Copies may not come within bonding distance, of about 1.25 single bonds, except by metal, Si or B atoms, or as bare P. Nothing here tests a layer against breaking up, or against a compound of the film.", "known_errors": ["Against 9 binding energies of H, O and small molecules on Ru, Rh and Ir, derived from measurements, the mean absolute error was 0.33 eV (29% of the mean size) in rev-vdW-DF2, 0.49 (43%) in r²SCAN+rVV10, 0.33 (29%) in optB88-vdW and 0.29 (25%) in RPBE. In rev-vdW-DF2, all of them were too strong. RPBE's error is mostly that of NH₃ and two alkanes, which it binds too weakly or not at all. In rev-vdW-DF2, 7 differences between them of over 0.2 eV (0.61 on average) were 25% off, and 100% had the right sign. So rev-vdW-DF2 missed our pass mark (0.2 eV and 25%, with differences under 50% off and 85% right in sign). Trends between faces are barely tested. No measured case had a halogen, a precursor or a large ligand, or was on Mo or a compound.", "Against the 7 densest layers seen in vacuum on Ru and Rh, the mean absolute error was 0.10 of a layer (17% of the mean size) in rev-vdW-DF2, 0.14 (23%) in r²SCAN+rVV10, 0.10 (17%) in optB88-vdW and 0.08 (14%) in RPBE. Ours end where one more molecule binds by under 30 kT, partly at assumed temperatures, and Cl's and Br's were 56% and 31% too dense in rev-vdW-DF2, though slow sticking may limit the measured ones. Against 2 measured falls of binding with coverage on Ru, the mean absolute error was 0.18 eV (41% of the mean size) in rev-vdW-DF2, 0.15 (34%) in r²SCAN+rVV10, 0.18 (40%) in optB88-vdW and 0.07 (16%) in RPBE. So rev-vdW-DF2 met our pass mark (20% in the layers, and 0.2 eV and 50% in the falls). No measured case was of a large ligand, or on Mo or a compound.", "For 42 random fragments and faces, a search twice as long from another seed differed by 0.010 eV a copy on average over 216 counts (4% of their mean change with coverage), and 0.24 at worst, where no atom of the slab had moved by over 0.8 Å. Where one had, it was 0.037 eV a copy on average over 69 counts (11% of their mean change with coverage), and 0.23 at worst.", "In 54 random cases with no spin in the narrower cells, VASP's r²SCAN+rVV10 gave the changes in a copy's mean energy with coverage within 0.011 eV of this program's on average (2.4% of their mean size), and 0.05 eV at worst."], "search": "At each count the learned potential PET-MAD began 80 to 96 relaxations, of ordered and random arrangements and of changes to the lowest. Another learned potential also ranked the lowest, with short anneals. DFT relaxed up to 4 of each count, and a lower one may exist.", "reaction": "H2O(g) → OH* + 0.5 H2(g)", "how_to_read": "A further copy's energy is the mean for those added since the row before. Structures have z from the clean slab's highest atom. Distances between copies leave out H. Only the last listed copy vibrates, with everything else still, and it needn't be a typical one.", "clean_face_in_rev-vdW-DF2": {"sides_Å": [[10.79, 0.0], [-4.15, 9.96]], "repeats_of_its_smallest_cell": 12, "work_function_eV": 3.36, "highest_atoms_Å": "Ru 2.91 7.06 -1.26; Ru 5.40 5.40 -1.26; Ru 7.89 3.74 -1.26; Ru -1.25 6.23 -1.26; Ru 1.25 4.57 -1.26; Ru 3.74 2.91 -1.26; Ru 6.23 1.25 -1.26; Ru 4.57 9.55 -1.26; Ru -0.42 2.08 -1.26; Ru 2.08 0.42 -1.26; Ru 0.42 8.72 -1.26; Ru 7.06 7.89 -1.26; Al 2.49 9.13 0.00; Al 4.98 7.47 0.00; Al 7.47 5.81 0.00; Al -1.66 8.30 0.00; Al 0.83 6.64 0.00; Al 3.32 4.98 0.00; Al 5.81 3.32 0.00; Al 8.30 1.66 0.00; Al -0.83 4.15 0.00; Al 1.66 2.49 0.00; Al 4.15 0.83 0.00; Al 0.00 0.00 0.00"}, "layers": [{"copies": 1, "per_nm²": 0.9, "each_further_copy_eV": {"rev-vdW-DF2": -1.37, "r²SCAN+rVV10": -1.34, "optB88-vdW": -1.47, "RPBE": -1.06, "range": "0.41 eV, 31% of their mean size (0.13 eV without RPBE)", "signs": "agree"}, "in_rev-vdW-DF2": {"copies_by_their_bonds": {"O to 2 Al": 1}, "bonds_to_the_slab_Å": {"O–Al": "1.98"}, "mean_bader_charge_e": -0.94, "work_function_eV": 3.35, "largest_move_of_a_slab_atom_Å": 0.18, "the_last_copy's_wavenumbers_cm-1": "171 216 385 471 813 3593", "structure_Å": "O 0.40 3.29 1.55; H 0.82 3.93 2.16"}}, {"copies": 4, "per_nm²": 3.7, "each_further_copy_eV": {"rev-vdW-DF2": -1.6, "r²SCAN+rVV10": -1.63, "optB88-vdW": -1.7, "RPBE": -1.24, "range": "0.46 eV, 30% of their mean size (0.10 eV without RPBE)", "signs": "agree"}, "mean_of_all_copies_eV": {"rev-vdW-DF2": -1.54, "r²SCAN+rVV10": -1.56, "optB88-vdW": -1.64, "RPBE": -1.19}, "in_rev-vdW-DF2": {"copies_by_their_bonds": {"O to 2 Al": 4}, "bonds_to_the_slab_Å": {"O–Al": "1.98"}, "to_the_nearest_other_copy_Å": "2.99", "mean_bader_charge_e": -0.91, "work_function_eV": 3.4, "largest_move_of_a_slab_atom_Å": 0.22, "the_last_copy's_wavenumbers_cm-1": "190 222 389 653 892 3516", "structure_Å": "O -0.41 7.48 1.53; H -0.87 6.79 2.05; O 8.72 5.00 1.53; H 8.26 4.30 2.05; O 1.25 9.97 1.53; H 0.79 9.28 2.05; O 7.06 2.50 1.53; H 6.60 1.81 2.05"}}, {"copies": 6, "per_nm²": 5.6, "each_further_copy_eV": {"rev-vdW-DF2": -1.54, "r²SCAN+rVV10": -1.52, "optB88-vdW": -1.65, "RPBE": -1.19, "range": "0.46 eV, 31% of their mean size (0.13 eV without RPBE)", "signs": "agree"}, "mean_of_all_copies_eV": {"rev-vdW-DF2": -1.54, "r²SCAN+rVV10": -1.54, "optB88-vdW": -1.65, "RPBE": -1.19}, "in_rev-vdW-DF2": {"copies_by_their_bonds": {"O to 2 Al": 6}, "bonds_to_the_slab_Å": {"O–Al": "1.98 to 1.99"}, "to_the_nearest_other_copy_Å": "2.99", "mean_bader_charge_e": -0.91, "work_function_eV": 3.46, "largest_move_of_a_slab_atom_Å": 0.19, "the_last_copy's_wavenumbers_cm-1": "190 228 387 651 898 3515", "structure_Å": "O 2.50 3.73 1.55; H 1.81 4.19 2.07; O 7.48 0.41 1.55; H 6.79 0.87 2.07; O -2.48 7.05 1.55; H -3.17 7.51 2.07; O 5.82 8.71 1.55; H 5.13 9.17 2.07; O 0.01 5.39 1.55; H -0.68 5.85 2.07; O 4.99 2.07 1.55; H 4.30 2.53 2.07"}}, {"copies": 8, "per_nm²": 7.4, "each_further_copy_eV": {"rev-vdW-DF2": -1.15, "r²SCAN+rVV10": -1.12, "optB88-vdW": -1.27, "RPBE": -0.72, "range": "0.55 eV, 52% of their mean size (0.15 eV without RPBE)", "signs": "agree"}, "mean_of_all_copies_eV": {"rev-vdW-DF2": -1.44, "r²SCAN+rVV10": -1.44, "optB88-vdW": -1.55, "RPBE": -1.07}, "in_rev-vdW-DF2": {"copies_by_their_bonds": {"O to 2 Al": 8}, "bonds_to_the_slab_Å": {"O–Al": "1.96 to 2.02"}, "to_the_nearest_other_copy_Å": "2.99", "mean_bader_charge_e": -0.9, "work_function_eV": 3.48, "largest_move_of_a_slab_atom_Å": 0.22, "the_last_copy's_wavenumbers_cm-1": "185 241 390 621 900 3514", "structure_Å": "O 7.04 2.48 1.56; H 7.48 3.18 2.10; O -0.44 7.46 1.56; H 0.01 8.15 2.10; O 9.57 0.84 1.56; H 9.12 0.15 2.10; O 2.09 5.82 1.56; H 1.65 5.13 2.10; O 0.43 3.33 1.56; H -0.01 2.64 2.10; O 3.75 8.31 1.56; H 3.31 7.62 2.10; O 5.38 -0.01 1.56; H 5.82 0.68 2.11; O -2.10 4.97 1.56; H -1.65 5.66 2.11"}}, {"copies": 10, "per_nm²": 9.3, "mean_of_all_copies_eV": {"rev-vdW-DF2": -1.4, "r²SCAN+rVV10": -1.43, "optB88-vdW": -1.52, "RPBE": -1.04}, "in_rev-vdW-DF2": {"copies_by_their_bonds": {"O to 2 Al": 5, "O to 1 Al": 5}, "bonds_to_the_slab_Å": {"O–Al": "1.77 to 1.94"}, "to_the_nearest_other_copy_Å": "2.71 to 2.87", "mean_bader_charge_e": -0.87, "work_function_eV": 4.57, "largest_move_of_a_slab_atom_Å": 0.85, "the_last_copy_is_bonded": "O to 1 Al", "the_last_copy's_wavenumbers_cm-1": "139 199 541 571 795 3596", "structure_Å": "O 3.23 -0.15 1.55; H 2.59 0.47 1.99; O 1.77 2.25 1.95; H 1.00 1.80 2.34; O 5.17 7.50 1.91; H 4.64 6.79 2.34; O 6.35 4.43 1.60; H 5.51 4.78 2.01; O 2.21 8.91 1.92; H 2.99 8.65 2.45; O 9.19 4.67 1.66; H 9.66 5.27 2.27; O 3.67 5.05 1.95; H 3.17 4.40 2.48; O 0.07 7.24 1.63; H 0.74 7.86 2.06; O -2.73 7.13 1.66; H -3.55 7.59 1.98; O 10.87 -0.05 1.91; H 10.21 -0.61 2.36"}}, {"copies": 12, "per_nm²": 11.2, "mean_of_all_copies_eV": {"rev-vdW-DF2": -1.37, "r²SCAN+rVV10": -1.41, "optB88-vdW": -1.5, "RPBE": -0.99}, "in_rev-vdW-DF2": {"copies_by_their_bonds": {"O to 2 Al": 7, "O to 1 Al": 5}, "bonds_to_the_slab_Å": {"O–Al": "1.79 to 1.99"}, "to_the_nearest_other_copy_Å": "2.71 to 2.83", "mean_bader_charge_e": -0.87, "work_function_eV": 4.4, "largest_move_of_a_slab_atom_Å": 0.93, "the_last_copy_is_bonded": "O to 1 Al", "the_last_copy's_wavenumbers_cm-1": "148 186 518 572 764 3611", "structure_Å": "O 9.09 4.41 1.63; H 8.77 3.54 2.02; O 4.68 2.13 1.55; H 3.85 2.49 1.96; O 6.31 4.47 1.59; H 5.51 4.85 2.03; O 6.87 10.05 1.88; H 6.36 9.35 2.34; O 3.62 5.07 1.90; H 3.00 4.54 2.43; O 5.31 7.56 1.90; H 4.72 6.99 2.42; O 1.96 2.57 1.90; H 1.34 2.07 2.47; O 0.05 7.12 1.66; H 0.55 7.73 2.25; O 7.97 6.98 1.77; H 7.07 7.35 2.01; O -1.14 9.55 1.68; H -1.99 9.99 1.95; O 1.70 9.59 1.65; H 2.22 10.23 2.20; O 8.29 1.74 1.92; H 9.05 1.28 2.32"}}, {"copies": 14, "per_nm²": 13.0, "mean_of_all_copies_eV": {"rev-vdW-DF2": -1.25, "r²SCAN+rVV10": -1.29, "optB88-vdW": -1.37, "RPBE": -0.82}, "in_rev-vdW-DF2": {"copies_by_their_bonds": {"O to 2 Al": 10, "O to 1 Al": 4}, "bonds_to_the_slab_Å": {"O–Al": "1.81 to 1.96"}, "to_the_nearest_other_copy_Å": "2.44 to 2.86", "mean_bader_charge_e": -0.87, "work_function_eV": 3.8, "largest_move_of_a_slab_atom_Å": 1.01, "the_last_copy_is_bonded": "O to 2 Al", "the_last_copy's_wavenumbers_cm-1": "256 427 493 808 993 3280", "structure_Å": "O 8.74 3.32 1.05; H 8.26 3.96 1.65; O 5.02 7.64 1.88; H 4.36 7.09 2.33; O 6.59 2.33 1.63; H 5.97 1.71 2.07; O -0.03 4.93 1.71; H 0.56 4.22 2.07; O 4.23 0.73 1.88; H 3.46 0.37 2.34; O 7.65 5.65 1.81; H 6.86 5.85 2.33; O -0.91 7.29 1.49; H -1.55 6.66 1.91; O 2.47 5.78 1.72; H 2.46 5.33 2.58; O 1.45 8.16 1.45; H 0.89 8.80 1.94; O 4.53 4.05 1.59; H 4.15 3.39 2.20; O 9.90 1.02 1.50; H 10.51 1.70 1.88; O -2.96 9.15 1.60; H -3.44 8.57 2.22; O 1.43 2.65 1.85; H 1.92 2.02 2.41; O 3.40 9.90 1.67; H 4.08 9.26 2.02"}}, {"copies": 16, "per_nm²": 14.9, "mean_of_all_copies_eV": {"rev-vdW-DF2": -1.16, "r²SCAN+rVV10": -1.23, "optB88-vdW": -1.27, "RPBE": -0.68}, "in_rev-vdW-DF2": {"copies_by_their_bonds": {"O to 2 Al": 8, "O to 2 Al and 1 Ru": 4, "O to 1 Al": 4}, "bonds_to_the_slab_Å": {"O–Al": "1.86 to 1.92", "O–Ru": "2.34"}, "to_the_nearest_other_copy_Å": "2.56 to 2.63", "mean_bader_charge_e": -0.86, "work_function_eV": 3.6, "largest_move_of_a_slab_atom_Å": 0.66, "the_last_copy_is_bonded": "O to 2 Al", "the_last_copy's_wavenumbers_cm-1": "265 411 421 722 965 3369", "structure_Å": "O 7.63 7.41 0.95; H 6.84 7.63 1.53; O 5.97 4.92 0.95; H 5.19 5.14 1.54; O 6.89 10.23 1.76; H 6.51 9.57 2.37; O 3.57 5.25 1.76; H 3.19 4.59 2.37; O 1.08 9.95 1.72; H 0.60 9.28 2.25; O 8.55 4.97 1.72; H 8.07 4.30 2.25; O -1.24 2.54 1.67; H -0.55 1.88 1.90; O 2.65 -0.06 0.95; H 1.86 0.16 1.53; O 4.31 2.43 0.95; H 3.52 2.65 1.54; O 6.89 2.48 1.72; H 6.41 1.81 2.25; O -0.58 7.46 1.72; H -1.06 6.79 2.25; O 1.91 2.76 1.76; H 1.53 2.10 2.37; O 0.42 5.03 1.67; H 1.12 4.37 1.90; O 5.23 7.74 1.76; H 4.85 7.08 2.37; O 2.08 7.52 1.67; H 2.78 6.86 1.90; O 3.74 10.01 1.67; H 4.44 9.35 1.90"}}, {"copies": 17, "per_nm²": 15.8, "each_further_copy_eV": {"rev-vdW-DF2": 0.52, "r²SCAN+rVV10": 0.34, "optB88-vdW": 0.48, "RPBE": 1.34, "range": "1.00 eV, 149% of their mean size (0.18 eV without RPBE)", "signs": "agree"}, "mean_of_all_copies_eV": {"rev-vdW-DF2": -1.07, "r²SCAN+rVV10": -1.14, "optB88-vdW": -1.17, "RPBE": -0.56}, "in_rev-vdW-DF2": {"copies_by_their_bonds": {"O to 2 Al": 8, "O to 1 Al": 5, "O to 2 Al and 1 Ru": 4}, "bonds_to_the_slab_Å": {"O–Al": "1.80 to 1.96", "O–Ru": "2.27 to 2.37"}, "to_the_nearest_other_copy_Å": "2.35 to 2.68", "mean_bader_charge_e": -0.85, "work_function_eV": 3.52, "largest_move_of_a_slab_atom_Å": 0.69, "the_last_copy_is_bonded": "O to 2 Al", "the_last_copy's_wavenumbers_cm-1": "256 437 454 725 918 3381", "structure_Å": "O -1.92 6.60 1.02; H -1.38 5.95 1.57; O 5.63 1.63 0.94; H 6.12 0.95 1.52; O -2.96 8.98 1.71; H -3.39 8.22 2.15; O 0.54 1.62 1.71; H -0.33 2.01 1.93; O 4.66 8.36 2.30; H 5.26 8.07 3.01; O 3.11 1.60 1.76; H 2.66 0.98 2.36; O -0.26 9.08 0.98; H 0.34 8.55 1.57; O 6.23 6.40 1.80; H 5.79 5.62 2.21; O 3.42 6.43 1.12; H 2.62 6.73 1.66; O 7.21 4.12 0.93; H 7.70 3.46 1.58; O 9.33 0.15 0.84; H 9.08 -0.50 1.68; O 0.97 6.86 1.71; H 0.52 6.25 2.31; O -0.66 4.50 1.75; H -1.17 3.88 2.31; O 2.39 9.43 1.68; H 3.05 9.00 2.26; O 8.45 2.29 1.91; H 8.09 1.66 2.56; O 4.64 4.07 1.71; H 4.21 3.37 2.24; O 2.03 4.02 1.62; H 1.13 4.37 1.83"}}, {"copies": 21, "per_nm²": 19.5, "mean_of_all_copies_eV": {"rev-vdW-DF2": -0.85, "r²SCAN+rVV10": -0.93, "optB88-vdW": -0.96, "RPBE": -0.31}, "in_rev-vdW-DF2": {"copies_by_their_bonds": {"O to 2 Al and 1 Ru": 9, "O to 2 Al": 6, "O to 1 Al": 6}, "bonds_to_the_slab_Å": {"O–Al": "1.84 to 1.95", "O–Ru": "2.26 to 2.30"}, "to_the_nearest_other_copy_Å": "2.41 to 2.55", "mean_bader_charge_e": -0.84, "work_function_eV": 3.37, "largest_move_of_a_slab_atom_Å": 1.36, "the_last_copy_is_bonded": "O to 2 Al and 1 Ru", "the_last_copy's_wavenumbers_cm-1": "350 443 585 1208 1238 2130", "structure_Å": "O 3.19 7.48 0.87; H 3.12 6.78 1.58; O 6.61 1.77 0.77; H 6.24 1.37 1.59; O 4.85 0.27 1.83; H 4.15 -0.19 2.36; O 1.08 7.43 2.03; H 0.16 7.73 2.30; O 5.68 6.91 1.83; H 4.98 6.45 2.36; O 0.25 0.79 2.03; H -0.67 1.09 2.30; O 3.74 5.21 2.04; H 3.10 4.67 2.54; O 7.44 8.41 0.77; H 7.07 8.01 1.59; O -1.24 8.53 2.03; H -1.88 7.99 2.54; O 8.17 4.16 0.87; H 8.10 3.46 1.58; O 1.63 5.09 0.77; H 1.26 4.69 1.59; O 4.15 2.61 0.80; H 3.47 2.74 1.60; O -0.13 3.59 1.83; H -0.83 3.13 2.36; O 2.36 0.84 0.87; H 2.29 0.13 1.58; O 6.06 4.11 2.03; H 5.14 4.41 2.30; O 8.12 6.25 2.39; H 8.15 5.69 3.19; O 2.31 2.93 2.39; H 2.34 2.37 3.19; O -0.83 5.93 0.80; H -1.51 6.06 1.59; O 3.14 9.57 2.39; H 3.17 9.01 3.19; O 8.72 1.89 2.04; H 8.08 1.35 2.54; O 4.98 9.25 0.80; H 4.30 9.38 1.60"}}], "denser_layers": "With 22 copies PET-MAD's relaxations left no such layer: two copies came within bonding distance (26 starts); one of the slab's atoms left its site (6 starts). DFT didn't try that count. So the last row is where the search ended, and a real layer may saturate before or after it.", "unevenness": "In rev-vdW-DF2 these counts lie above patches of a thinner and a denser layer: 17 (0.37 eV a cell). Either the copies gather into islands, or the denser layer rebuilds the face, or the cell or the search missed a lower arrangement.", "lower_structures": ["In rev-vdW-DF2, with 17 in the cell, a start in which one of the slab's atoms left its site ended 1.31 eV a cell lower, so that layer is at best metastable."], "whether_the_methods_agree_on_further_copies": {"margin_eV": 0.05, "on_each_member's_sign": {"agree": 5, "disagree": 0}, "on_each_pair's_order": {"agree": 10, "disagree": 0}}, "doubts": ["Some of these results are doubtful; see the notes after them."], "notes_on_the_results": {"doubts": ["With 10, 12, 14, 21 in the cell, atoms of the slab move by up to 1.4 Å, which the listed structures don't show. So those energies include a lifting of atoms or a rebuilding of the face, which wasn't searched for itself. They can lie several eV a cell above the lowest, so no further copy's energy is listed between such a row and the next."]}, "run_times": ["a search for a fragment's layers with the learned potential PET-MAD (132 atoms): 3,866 s on 16 vCPUs (AMD EPYC).", "anneals by molecular dynamics, and relaxations with a learned potential, and not DFT, 10 runs (86 to 126 atoms): 84 to 110 s each on one shared H100.", "relaxations with a learned potential, and not DFT, 10 runs (86 to 126 atoms): 1 to 2 s each on one shared H100.", "rev-vdW-DF2 relaxation of a slab in our DFT code, 39 runs (84 to 126 atoms): 28 to 134 s each on 16 vCPUs (AMD EPYC).", "rev-vdW-DF2 single point on a slab in our DFT code, with a search for lower electronic states, 12 runs (84 to 126 atoms): 19 to 375 s each on 16 vCPUs (AMD EPYC).", "r²SCAN+rVV10 single point on a slab in our DFT code, with a search for lower electronic states, 11 runs (84 to 126 atoms): 89 to 198 s each on 16 vCPUs (AMD EPYC).", "optB88-vdW single point on a slab in our DFT code, with a search for lower electronic states, 11 runs (84 to 126 atoms): 37 to 61 s each on 16 vCPUs (AMD EPYC).", "RPBE single point on a slab in our DFT code, with a search for lower electronic states, 11 runs (84 to 126 atoms): 21 to 48 s each on 16 vCPUs (AMD EPYC).", "rev-vdW-DF2 force constants of an adsorbate by finite differences in our DFT code, 10 runs (86 to 126 atoms): 140 to 206 s each on 16 vCPUs (AMD EPYC)."]}